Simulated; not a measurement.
{"capacitor": "A film of polar (Pca2₁) Hf₀.₅Zr₀.₅O₂ (001), 8 cation planes thick, at the polar bulk's lattice, between Ru(0001) electrodes", "model": "It's a periodic stack at 0 K, which starts as one domain with abrupt, coherent interfaces, though the search may move their outermost anions. One slab of the electrode joins the film's top to the next image's bottom, which shorts the capacitor. The cell's area is 79.2 Å², each plane has 6 of the film's cations, and the electrodes are strained onto it. The alloy is one ordered arrangement, with the same composition in every layer, so its gap can differ from a random alloy's. Unless a change is named, the film starts stoichiometric, with each face ending in half of a plane of O, one for each outermost cation. Polarisation is counted from the cubic fluorite's, with every O kept between its two planes of cations.", "method": "Plane-wave PAW DFT in VASP 6.6.1 at 520 eV, with 3 irreducible k-points, Gaussian smearing of 0.15 eV and no spin. For each face the learned potential PET-MAD proposed structures, from a basin-hopping search of the registry and the outermost atoms' places, at one orientation of the electrode. Where it found several low ones, they were ranked by three DFT steps each, in a film of 6 cation planes whose middle was held as in the bulk. The whole stack's atoms and its third cell vector were then relaxed in r²SCAN+rVV10, with PET-MAD proposing the steps. Every other method is a single point on that structure. A barrier is the distance from the Fermi level to the film's band edge, extrapolated to its outermost cations along the straight line of the electrostatic potential at its middle's atoms, whose slope is the field. In a polar (001) fluorite that line is fitted with a tail from each face, which falls to 31% a plane, so its field is the one that the middle would have without the faces' distortions. r²SCAN+rVV10's edges are those of a crystal that repeats the film's middle, on a Γ-centred mesh and without spin–orbit coupling. Each other method's edges are those, moved by its difference from r²SCAN+rVV10 in the bulk. r²SCAN+rVV10, PBEsol, LDA and RPBE, whose gaps are too small, are each self-consistent in the whole stack, as is TASK, whose gap is wider. The values with HSE06's edges keep r²SCAN+rVV10's potential and Fermi level in the stack. The polarisation is the Berry phase of the crystal that repeats the middle, and the displacement field adds the electrons' response to the film's field, by PBEsol's optical permittivity. A layer's offset is null where it lacks a fifth or more of the bulk's anions. A contact is a pair within 1.2 times the sum of its covalent radii, and isn't a bond where anions lie between two metals.", "known_errors": "These ideal interfaces miss our marks against measured ones, which are rough, oxidised and full of defects. Our 52 barriers with HSE06's edges are a mean of 0.6 eV (28%) off, counting three that we couldn't calculate as wholly wrong, and their changes between electrodes 0.47 eV (94%), with 71% of signs right. In GaN the Fermi level always came out too near the valence band, by up to 1.2 eV. In our own tests, HSE06 in the whole stack differed from its edges alone by a mean of 0.15 eV, and by up to 0.7 (25%). An electrode twice as thick moved two stacks' barriers by up to 0.07 eV (3%), and Quantum ESPRESSO matched VASP's PBEsol barriers to a mean of 0.01 eV (under 1%). The barriers' changes on switching also miss our mark. Eight are a mean of 0.7 eV (130%) from measured ones, which is worse than guessing no change. SrRuO₃'s screening length on BaTiO₃ is 2.1 and 3.4 times two measured ones. An electrode twice as thick moved two stacks' changes by 0.05 eV (14 and 10%). Faces of nearly the same energy can have very different barriers, and the search can miss a lower one. Between HfO₂, Hf₀.₅Zr₀.₅O₂ and ZrO₂ on one electrode, beyond the usual shift between those films, 30% of the barriers differed by over 0.25 eV (14% of their mean), and the worst by 2.5 eV, which can reverse the change on switching. So such a difference may come from the face that was found, and not from the film or electrode.", "numerical_checks": "The relaxation took 4 DFT points, and left a largest force of 0.030 eV/Å. With the faces' tails fitted, r²SCAN+rVV10's voltage across the film, as the top's barrier less the bottom's, is 0.48 V, where a plain line gives 0.21. A single point with spin ended with no moment over 0.05 µB. A finer k-mesh moves PBEsol's barriers by up to 0.003 eV (0.1% of its gap), and the voltage across the film from 0.452 to 0.453 V (by 0%).", "doubts": ["The electrode is strained by up to 5.9%."], "the_film's_bulk": {"lattice": "stress-free", "atoms_in_its_cell": 12, "that_cell's_r²SCAN+rVV10_edges_A": [5.245, 5.035, 5.057], "angles_deg": [90.0, 90.0, 90.0], "gaps_eV": {"r²SCAN+rVV10": 4.59, "PBEsol": 4.03, "LDA": 3.97, "RPBE": 4.14, "TASK": 5.33, "HSE06": 5.75}, "the_polar_phase's_r²SCAN+rVV10_polarisation_across_the_film_uC_per_cm2": 54.7, "its_PBEsol_optical_permittivity": 5.22}, "the_electrodes": {"crystal": "hcp Ru", "face": "Ru(0001)", "r²SCAN+rVV10_bulk_a_b_c_A": [2.699, 2.699, 4.255], "principal_strains_to_fit_the_film_percent": [2.7, -5.9], "atomic_planes": 6, "atoms_in_its_first_plane": {"Ru": 13}}, "on_switching": {"about": "The downward state is the upward one inverted. Each polarity has its own lowest interfaces, so these include any change in their bonding or registry, which a real electrode may not follow. The effective screening length is ε₀ times the barrier's change over the displacement field's, and is negative where that bonding outweighs the imperfect screening.", "either_electrode": {"electron_barrier_with_the_polarisation_pointing_away_less_towards_it_eV": {"r²SCAN+rVV10": -0.48, "PBEsol": -0.45, "LDA": -0.44, "RPBE": -0.46, "TASK": -0.54, "the_methods_agree_in_sign": "yes", "PBEsol_on_a_finer_k-mesh": -0.45}, "r²SCAN+rVV10_effective_screening_length_A": -0.035}}, "polarised_upwards": {"outcome": "It stays polar, with 107% of the bulk's polarisation across its middle.", "between_the_outermost_cation_planes_A": 17.55, "barriers_at_the_bottom_and_top_eV": {"HSE06's edges on r²SCAN+rVV10's line-up": {"for_electrons": [2.46, 2.94], "for_holes": [3.31, 2.84]}, "r²SCAN+rVV10": {"for_electrons": [2.04, 2.52], "for_holes": [2.58, 2.1]}, "PBEsol": {"for_electrons": [1.76, 2.21], "for_holes": [2.29, 1.84]}, "LDA": {"for_electrons": [1.7, 2.14], "for_holes": [2.3, 1.86]}, "RPBE": {"for_electrons": [1.82, 2.28], "for_holes": [2.34, 1.88]}, "TASK": {"for_electrons": [2.38, 2.92], "for_holes": [2.97, 2.43]}, "PBEsol_on_a_finer_k-mesh": {"for_electrons": [1.76, 2.21], "for_holes": [2.29, 1.84]}}, "upward_field_in_the_film_MV_per_cm": {"r²SCAN+rVV10": 2.7, "PBEsol": 2.6, "LDA": 2.5, "RPBE": 2.6, "TASK": 3.1}, "r²SCAN+rVV10_in_the_middle": {"upward_polarisation_of_its_structure_at_no_field_uC_per_cm2": 58.6, "upward_displacement_field_uC_per_cm2": 59.9, "strain_across_the_film_percent": -0.2}, "r²SCAN+rVV10_cation_planes_from_the_bottom": {"height_A": [0.0, 2.51, 5.05, 7.58, 10.1, 12.62, 15.13, 17.55], "cations'_offset_above_their_layer's_anions_A": [null, 0.3, 0.31, 0.31, 0.31, 0.32, 0.34, null], "that_offset_in_the_bulk_A": [0.29, 0.29, 0.29, 0.29, 0.29, 0.29, 0.29, 0.29], "states_at_the_Fermi_level_per_eV_and_cation": [0.059, 0.0032, 0.00021, 1.8e-05, 5.1e-05, 0.00058, 0.0065, 0.15], "cations'_mean_Bader_charge_e": [2.58, 2.67, 2.67, 2.67, 2.67, 2.67, 2.67, 2.42]}, "r²SCAN+rVV10_interfaces": {"bottom": {"outermost_cations_to_the_electrode's_first_plane_A": 3.04, "that_plane's_buckling_A": 0.15, "outermost_non-metals'_heights_beyond_those_cations_A": {"O": [1.11, 1.15, 1.24, 1.27, 1.31, 1.32]}, "contacts_from_the_film_to_the_electrode": [{"pair": "O–Ru", "per_nm2": 12.6, "shortest_and_mean_A": [2.01, 2.13]}, {"pair": "Zr–Ru", "per_nm2": 11.4, "shortest_and_mean_A": [3.07, 3.46]}, {"pair": "Hf–Ru", "per_nm2": 12.6, "shortest_and_mean_A": [3.08, 3.54]}], "Bader_charge_of_the_electrode's_nearer_half_e_per_nm2": 1.95, "outermost_non-metals'_mean_Bader_charges_e": {"O": -1.2}, "search": "PET-MAD relaxed 192 structures, and DFT tried 4. In J/m² over the chosen one they had 0.00, 0.05, 0.05, 0.08 in r²SCAN+rVV10, roughly, and 0.00, 0.03, 0.03, 0.04 on PET-MAD."}, "top": {"outermost_cations_to_the_electrode's_first_plane_A": 2.54, "that_plane's_buckling_A": 0.29, "outermost_non-metals'_heights_beyond_those_cations_A": {"O": [0.22, 0.28, 0.32, 0.35, 0.39, 0.47]}, "contacts_from_the_film_to_the_electrode": [{"pair": "O–Ru", "per_nm2": 7.6, "shortest_and_mean_A": [2.15, 2.19]}, {"pair": "Zr–Ru", "per_nm2": 20.2, "shortest_and_mean_A": [2.68, 3.35]}, {"pair": "Hf–Ru", "per_nm2": 15.1, "shortest_and_mean_A": [2.77, 3.17]}], "Bader_charge_of_the_electrode's_nearer_half_e_per_nm2": -1.41, "outermost_non-metals'_mean_Bader_charges_e": {"O": -1.24}, "search": "PET-MAD relaxed 192 structures, and DFT tried 4. In J/m² over the chosen one they had 0.00, 0.15, 0.16, 0.31 in r²SCAN+rVV10, roughly, and 0.00, 0.14, 0.22, 0.26 on PET-MAD."}}, "r²SCAN+rVV10_structure": {"formula": "O96Zr24Hf24Ru78", "cell_A": [[5.247, 5.035, 0.0], [-5.242, 10.07, 0.0], [-1.068, -3.3, 33.765]], "only_these_atoms_are_printed": "those from 0.7 Å inside the outermost cations' planes to 3.7 Å outside", "atoms_x_y_z_A": "Ru -1.08 14.03 -3.10; Ru -1.76 8.66 -3.08; Ru 0.20 7.05 -3.07; Ru -0.65 1.62 -3.06; Ru 2.23 5.61 -3.05; Ru -1.44 11.34 -3.05; Ru -2.21 5.91 -3.05; Ru 1.78 2.76 -3.04; Ru 0.64 9.82 -3.04; Ru -0.22 4.32 -3.04; Ru 2.64 8.31 -3.01; Ru -3.86 10.13 -2.95; Ru 1.02 12.52 -2.95; O 1.20 6.15 -1.32; O 0.78 3.48 -1.31; O -4.10 8.80 -1.27; O 1.39 8.99 -1.24; O 3.67 3.82 -1.15; O -1.37 8.59 -1.11; Zr 2.45 2.55 -0.05; Hf -0.03 4.95 -0.03; Zr 2.28 7.46 0.00; Zr -2.77 7.65 0.02; Hf -0.17 14.86 0.03; Hf -0.13 9.84 0.03; O -1.82 5.89 0.52; O -1.87 10.92 0.59; O 0.73 1.48 0.66; O 0.74 11.57 0.67; O 3.37 5.90 0.69; Hf 0.06 7.45 17.53; Hf 0.16 12.55 17.53; Zr -2.48 10.09 17.54; Hf 0.23 2.59 17.56; Zr 2.65 9.99 17.57; Zr 2.85 4.97 17.59; O -3.01 12.04 17.77; O -0.53 10.70 17.83; O -3.20 6.86 17.87; O 4.79 5.79 17.90; O -0.73 5.63 17.94; O 1.87 6.69 18.02; Ru -2.59 12.22 19.96; Ru -0.51 10.67 20.00; Ru 0.16 0.93 20.02; Ru -3.31 6.86 20.02; Ru -1.20 5.32 20.05; Ru 1.51 9.15 20.10; Ru 1.20 6.52 20.11; Ru 3.55 7.70 20.13; Ru -0.14 13.43 20.13; Ru 0.71 3.74 20.14; Ru -0.89 8.06 20.14; Ru -3.00 9.48 20.14; Ru 3.07 4.81 20.25"}}, "run_times": ["r²SCAN+rVV10 relaxation of the film's bulk crystal in VASP (12 atoms): 974 s on 32 vCPUs (AMD EPYC).", "r²SCAN+rVV10, PBEsol, LDA, RPBE, TASK band edges of the film's bulk crystal in VASP (12 atoms): 110 s on 32 vCPUs (AMD EPYC).", "HSE06 band edges of the film's bulk crystal in VASP (12 atoms): 2,856 s on 32 vCPUs (AMD EPYC).", "r²SCAN+rVV10 Berry phases and PBEsol optical permittivity of the film's bulk crystal in VASP (12 atoms): 1,084 s on 32 vCPUs (AMD EPYC).", "r²SCAN+rVV10 relaxation of an electrode's bulk crystal in VASP (2 atoms): 217 s on 16 vCPUs (AMD EPYC).", "search for an interface's structure with the learned potential PET-MAD, 2 runs (150 atoms): 1,034 to 1,069 s each on 32 vCPUs (AMD EPYC).", "first relaxation of a capacitor with the learned potential PET-MAD, 8 runs (186 to 222 atoms): 15 to 24 s each on 8 vCPUs (Intel Xeon).", "r²SCAN+rVV10 relaxation of a capacitor in VASP, with steps from PET-MAD, 8 runs (186 to 222 atoms): 4,810 to 7,763 s each on 32 vCPUs (AMD EPYC).", "r²SCAN+rVV10 single point of a capacitor in VASP, with Bader charges by critic2 (222 atoms): 2,501 s on 32 vCPUs (AMD EPYC).", "PBEsol, LDA, RPBE single points of a capacitor in VASP (222 atoms): 5,647 s on 32 vCPUs (AMD EPYC).", "PBEsol single point of a capacitor in VASP (222 atoms): 3,079 s on 32 vCPUs (AMD EPYC).", "r²SCAN+rVV10 single point of a capacitor with spin in VASP (222 atoms): 11,324 s on 32 vCPUs (AMD EPYC).", "TASK single point of a capacitor in VASP (222 atoms): 5,675 s on 32 vCPUs (AMD EPYC).", "r²SCAN+rVV10 band edges and Berry phase of a crystal that repeats the film's middle in VASP (12 atoms): 104 s on 32 vCPUs (AMD EPYC)."]}